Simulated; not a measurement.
{"material": "amorphous HfAl₂O₅", "defect": "Be in place of Al", "method": "These results are calculated by density functional theory, in the hybrid HSE06 unless a key names another functional. The film is modelled by 6 periodic cells, with no surface, which were chosen from 8 for a low energy and a wide gap. First the learned potential PET-MAD-S 1.6 quenched them from the melt at about 70 K/ps, with springs to keep hot anions from pairing. r²SCAN then aged each by keeping whichever of over 100 local disturbances lowered it, and r²SCAN+rVV10 relaxed it to zero stress. Plain r²SCAN then relaxed its atoms once more. Each site is a random Al atom of a cell. The film only relaxes about the defect, and isn't melted or annealed with it, so an impurity that was there during growth may be bonded otherwise. Our plane-wave PAW DFT code relaxed each charge at fixed volume and spin, first in r²SCAN (500 eV) from distorted starts and from the neighbouring charges' structures, and then in HSE06 (450 eV) from the best of those, at the k-point (¼, ¼, ¼), with Γ too for the band edges. Spin–orbit coupling and zero-point motion are left out. Charged cells have Kumagai and Oba's correction, and vertical levels that of Gake et al., both in our own code, with the film's dielectric constants from perturbation theory in r²SCAN, at Γ in one to three of its cells.", "known_error": "In our tests, mostly on vacancies, H and main-group guests in oxides and nitrides, a site's thermodynamic level in HSE06 moved by 0.05 eV in VASP at the same structures (root mean square), by 0.2 in a cell four times as large, and by 0.2 with 60% more starts, which moved a mean of six sites by 0.1. Most hardly moved, and a few by 1 eV or more. Those starts moved HSE06's vertical levels by 0.4 eV, and formation energies in both HSE06 and r²SCAN by 0.2, apart from two sites in Si₃N₄. Where we compared them, HSE06's gaps of such cells lay from about 1.5 eV under measured ones (SiO₂ and AlN) to about 1 over (Nb₂O₅), so whether a level near an edge is in a real film's gap isn't settled.", "check_against_measurements": "In HSE06, eleven vertical levels in amorphous oxides were 0.9 eV from measured absorption, photoemission and detrapping energies (root mean square), which misses our bar of 0.6, though an absorption also has the attraction that these leave out. The error in a change was 1.2 eV, against 2.1 for predicting none. HSE06's thermodynamic levels in two silicate glasses failed against redox potentials in melts: under 80% of pairs were in order, and changes were worse than predicting none. A melt compensates each charge and these cells don't, and the errors follow the defect's charge, by about 1 eV for each unit.", "definitions": "A level is the Fermi level at which two relaxed charges are equal in energy, whatever barrier lies between them. A vertical level keeps the atoms of its first charge, and has no attraction between electron and hole. Each method's edges are its own highest filled and lowest empty levels of the same cell with nothing added. They can be tail states, and they and the film's own traps can lie on the miscoordinated atoms that a fast quench leaves. U is the level at which a charge gains an electron less that at which it loses one. It is given only at sites where every carrier is on or beside the defect, and the spin on the Be changes in both steps with no bond between anions made or broken, so its mean needn't be the difference of the mean levels. A carrier counts as spread if under about half of it lies in a sphere of 15 atoms' volume. So small a cell can't hold a shallow, hydrogen-like state. A state with no unpaired electron is spin-restricted. Each method has its own state of each charge, which is the lowest that it found, except that one with a spread carrier has to be 0.7 eV lower to count, and one with a carrier trapped elsewhere 0.5 eV. Charges that weren't tried can be lower, as the film itself can trap further carriers. A bond is any contact within 0.45 Å of the covalent radii's sum that no third atom bridges at over 80°. Formation energies have the Fermi level at the method's own valence edge, and exchange atoms with hcp Be and fcc Al. They leave out what the glass itself gained, where undoing the defect shows a gain. If the Be held all the change, its formal valence would be the charge plus 3. An atom's spin or share is that in its Voronoi cell.", "charges_tried": ["0", "−1"], "site": "1 of 6", "place_angstrom": [3.54, 5.79, 11.49], "bonds_of_the_Al_that_was_there_in_r2scan": "O at 1.80, O at 1.84, O at 1.90, O at 1.91, O at 1.96 Å", "the_host_cells_atoms_by_number_of_bonds_in_r2scan": {"Al": {"4": 7, "5": 19, "6": 2}, "Hf": {"5": 1, "6": 4, "7": 8, "8": 1}, "O": {"2": 2, "3": 48, "4": 20}}, "structure_before_relaxing_made_from_the_r2scan_host": {"lattice_angstrom": [[10.701, 0.429, -0.087], [0.432, 10.55, 0.058], [-0.091, 0.06, 11.03]], "positions_angstrom": {"Al1": [8.18, 1.33, 3.96], "Al2": [1.84, 8.14, 5.42], "Al3": [6.03, 7.65, 1.26], "Al4": [7.5, 6.1, 3.25], "Al5": [4.05, 1.26, 1.24], "Al6": [1.04, 1.0, 4.58], "Al7": [5.02, 3.07, 10.17], "Al8": [5.67, 1.06, 7.17], "Al9": [9.41, 4.62, 0.32], "Al10": [4.93, 4.91, 3.36], "Al11": [7.87, 7.43, 9.69], "Al12": [9.04, 1.75, 6.68], "Al13": [6.92, 3.25, 7.72], "Al14": [5.75, 8.58, 8.24], "Al15": [3.57, 0.97, 8.9], "Al16": [7.53, 7.32, 6.59], "Al17": [1.52, 2.68, 6.97], "Al18": [4.56, 9.72, 5.93], "Al19": [3.55, 9.8, 3.42], "Al20": [8.38, 9.15, 2.15], "Al21": [6.75, 5.09, 10.49], "Al22": [5.56, 7.41, 4.66], "Al23": [1.27, 4.99, 5.55], "Al24": [7.17, 3.0, 2.05], "Al25": [10.53, 2.21, 2.16], "Al26": [9.54, 9.46, 4.95], "Al27": [5.02, 1.67, 4.08], "Hf28": [1.59, 10.29, 7.63], "Hf29": [3.28, 8.94, -0.15], "Hf30": [6.68, 10.73, 10.71], "Hf31": [8.6, 4.65, 5.59], "Hf32": [10.26, 10.85, 10.45], "Hf33": [10.01, 4.77, 8.39], "Hf34": [0.98, 8.99, 2.26], "Hf35": [10.34, 6.63, 2.71], "Hf36": [1.98, 3.88, 2.41], "Hf37": [4.54, 4.37, 6.23], "Hf38": [2.85, 7.07, 8.22], "Hf39": [10.35, 7.93, 7.48], "Hf40": [1.39, 2.87, 10.62], "Hf41": [0.49, 6.99, 10.68], "O42": [7.77, 4.12, 0.75], "O43": [2.21, -0.12, 9.38], "O44": [5.91, 6.91, 2.87], "O45": [2.28, 8.47, 3.8], "O46": [3.92, 5.57, 7.66], "O47": [8.78, 2.19, 2.43], "O48": [4.36, 7.45, 0.81], "O49": [1.09, 3.23, 8.57], "O50": [11.25, 6.41, 8.71], "O51": [6.91, 9.18, 9.52], "O52": [6.84, 9.27, 1.28], "O53": [7.34, 1.5, 7.35], "O54": [7.25, 6.62, 4.98], "O55": [9.96, 6.26, 0.68], "O56": [0.4, 1.39, 6.24], "O57": [4.9, 4.82, 10.82], "O58": [1.22, 8.4, 8.51], "O59": [2.63, 2.28, 1.32], "O60": [0.47, 9.01, 6.15], "O61": [5.11, 2.75, 7.21], "O62": [5.61, 2.14, 0.77], "O63": [2.95, 10.68, 4.95], "O64": [8.56, 2.8, 5.08], "O65": [6.7, 4.52, 6.45], "O66": [4.15, 0.7, 2.89], "O67": [4.6, 5.9, 4.83], "O68": [1.1, 2.42, 3.57], "O69": [1.18, 7.02, 1.69], "O70": [2.02, 4.62, 0.33], "O71": [8.42, 10.05, 3.61], "O72": [3.07, 8.68, 6.64], "O73": [6.48, 3.74, 9.33], "O74": [4.26, 8.16, 9.1], "O75": [5.04, 10.22, 7.71], "O76": [9.79, 9.53, 1.17], "O77": [8.03, 0.95, 10.65], "O78": [5.19, 0.65, 5.5], "O79": [3.66, 5.06, 2.17], "O80": [6.91, 6.78, 0.01], "O81": [4.58, 10.53, 11.15], "O82": [8.78, 3.42, 7.53], "O83": [1.17, 5.21, 3.82], "O84": [10.11, 3.74, 10.13], "O85": [3.32, 2.5, 9.88], "O86": [9.06, 6.25, 7.04], "O87": [5.36, 1.34, 9.22], "O88": [10.69, 4.52, 6.23], "O89": [0.11, 0.19, 3.27], "O90": [10.96, 1.52, 0.46], "O91": [6.58, 1.87, 3.36], "O92": [1.4, 6.61, 6.29], "O93": [8.47, 5.59, 9.7], "O94": [8.94, 0.54, 5.42], "O95": [8.76, 8.59, 6.32], "O96": [2.52, 6.86, 10.29], "O97": [2.85, 9.69, 1.76], "O98": [2.57, 1.3, 7.43], "O99": [10.47, 8.35, 3.78], "O100": [6.9, 7.16, 8.23], "O101": [4.43, 3.36, 4.22], "O102": [6.62, 4.52, 2.99], "O103": [9.51, 8.24, 9.44], "O104": [2.5, 3.84, 6.05], "O105": [8.4, 7.4, 2.43], "O106": [5.84, 8.25, 6.37], "O107": [10.1, 0.73, 8.36], "O108": [1.08, 8.97, 11.05], "O109": [10.76, 3.94, 1.51], "O110": [9.09, 5.32, 3.73], "O111": [4.79, 8.92, 4.29], "Be112": [3.54, 5.79, 11.49]}}, "gap_in_hse06_ev": 5.98, "gap_in_r2scan_ev": 4.72, "levels": [{"charges": "0/−1", "above_valence_edge_in_hse06_ev": 1.0, "below_conduction_edge_in_hse06_ev": 4.98, "above_valence_edge_in_r2scan_ev": 0.22, "notes_on_hse06": ["Here the spin changes on the atoms beside the Be, and hardly on the Be itself."]}], "vertical_levels": [{"from_charge": "0", "to_charge": "−1", "above_valence_edge_in_hse06_ev": 2.9, "below_conduction_edge_in_hse06_ev": 3.08}], "states_in_hse06": [{"charge": "0", "unpaired_electrons": 1, "carriers": "on or beside the defect", "lowest_of_the_charges_tried_at_fermi_levels": "below 1.00 eV", "formation_energy_in_r2scan_ev": 4.17, "bonds_of_the_added_Be": "O at 1.64, O at 1.71, O at 1.72, O at 1.73 Å", "atoms_with_most_spin": [{"atom": "O57", "spin": 0.81, "from_the_added_atom_angstrom": 1.7, "bonds": "Be at 1.73, Al at 1.98, Al at 2.21 Å"}, {"atom": "O79", "spin": 0.14, "from_the_added_atom_angstrom": 1.7, "bonds": "Be at 1.72, Al at 1.78, Hf at 2.18 Å"}], "other_minima": [{"uncorrected_energy_over_this_in_hse06_ev": -0.44, "unpaired_electrons": 1, "carriers": "some trapped elsewhere in the film"}, {"uncorrected_energy_over_this_in_hse06_ev": 0.14, "unpaired_electrons": 1}], "unpaired_electrons_tried_in_either_method": [1], "starts": {"HSE06": 4, "r²SCAN": 14}, "largest_force_ev_per_angstrom": 0.03, "relaxed_positions_of_atoms_that_moved_over_0.15_angstrom": {"Al6": [1.18, 1.11, 4.54], "Al9": [9.55, 4.36, 0.63], "Al10": [4.9, 5.01, 3.24], "Al12": [9.02, 1.52, 6.99], "Al21": [7.03, 5.09, 10.48], "Al25": [10.26, 1.79, 1.83], "Hf28": [1.71, 10.26, 7.54], "Hf32": [10.27, 10.38, 10.24], "Hf35": [10.29, 6.69, 2.85], "Hf40": [1.29, 2.68, 10.59], "Hf41": [0.73, 6.47, 10.91], "O46": [4.07, 5.7, 7.58], "O47": [8.57, 1.9, 2.23], "O48": [4.49, 7.52, 0.77], "O49": [1.01, 3.11, 8.58], "O55": [9.95, 6.03, 0.91], "O64": [8.54, 2.88, 4.76], "O68": [1.69, 2.6, 3.9], "O69": [1.18, 6.93, 1.84], "O70": [1.56, 4.49, 0.31], "O77": [8.12, 0.68, 10.44], "O79": [3.7, 5.06, 1.93], "O89": [0.27, 0.32, 3.18], "O90": [10.89, 1.26, 0.23], "O96": [2.7, 6.62, 10.39], "O104": [2.56, 3.91, 6.22], "O107": [10.05, 0.6, 8.22], "O108": [1.13, 8.66, 11.08], "O109": [10.72, 3.51, 1.7], "Be112": [3.83, 6.07, 11.55]}}, {"charge": "−1", "unpaired_electrons": 0, "lowest_of_the_charges_tried_at_fermi_levels": "above 1.00 eV", "formation_energy_in_r2scan_ev": 4.39, "correction_included_in_hse06_ev": 0.17, "bonds_of_the_added_Be": "O at 1.60, O at 1.69, O at 1.76, O at 1.93 Å", "other_minima": [{"uncorrected_energy_over_this_in_hse06_ev": 0.26, "unpaired_electrons": 0}], "unpaired_electrons_tried_in_either_method": [0], "starts": {"HSE06": 3, "r²SCAN": 10}, "largest_force_ev_per_angstrom": 0.037, "relaxed_positions_of_atoms_that_moved_over_0.15_angstrom": {"Al6": [1.18, 1.13, 4.53], "Al9": [9.48, 4.4, 0.56], "Al12": [9.02, 1.5, 7.0], "Al15": [3.55, 0.94, 9.09], "Al24": [7.03, 2.95, 2.01], "Al25": [10.25, 1.83, 1.82], "Hf28": [1.73, 10.25, 7.54], "Hf32": [10.27, 10.38, 10.24], "Hf35": [10.28, 6.7, 2.83], "Hf40": [1.27, 2.69, 10.6], "Hf41": [0.75, 6.48, 10.9], "O46": [4.09, 5.7, 7.58], "O47": [8.56, 1.9, 2.21], "O49": [1.0, 3.11, 8.59], "O55": [9.96, 6.05, 0.89], "O56": [0.57, 1.35, 6.22], "O64": [8.54, 2.89, 4.72], "O68": [1.66, 2.64, 3.9], "O69": [1.18, 6.93, 1.84], "O70": [1.57, 4.5, 0.29], "O77": [8.12, 0.67, 10.43], "O79": [3.64, 5.03, 2.02], "O89": [0.27, 0.35, 3.17], "O90": [10.89, 1.26, 0.23], "O96": [2.69, 6.63, 10.34], "O104": [2.55, 3.92, 6.23], "O107": [10.06, 0.58, 8.22], "O108": [1.14, 8.66, 11.08], "O109": [10.68, 3.54, 1.65], "Be112": [4.0, 5.9, 11.56]}}]}